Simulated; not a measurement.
{"formula": "Na2P3", "space_group": "Fmmm", "property": "spin–orbit splittings at the band edges", "method": {"name": "r²SCAN with spin–orbit coupling", "program": "dft", "known_error": "In our tests on 11 semiconductors with no atom heavier than tellurium, r²SCAN's split-off energies were typically 5% under the measured ones (in Carrier and Wei, arXiv:cond-mat/0403409), while its gaps are usually too narrow, and its spin splittings have had only one test against measurement (Sakano et al., arXiv:1205.3005)."}, "notes": ["The bands, and so the gap, were made self-consistent with spin–orbit coupling, with no atom moved.", "The crystal has an inversion, which with time reversal keeps every level twofold, so no band's spins are split.", "Coordinates of k are in the reciprocal axes of the conventional cell."], "caution": "The crystal's structure or ground state is in some doubt; see the notes after the results.", "values": {"r²SCAN_gap_without_the_coupling_eV": 0.48, "r²SCAN_gap_with_the_coupling_eV": 0.48, "valence_top_at": "zone-boundary point k = (1, 0, 0)", "conduction_bottom_at": "zone-boundary point k = (0, 1, 0)", "valence_spin_splitting_meV": 0, "valence_spin_splitting_coefficient_α_eV_Å": 0, "conduction_spin_splitting_meV": 0, "conduction_spin_splitting_coefficient_α_eV_Å": 0}, "structure": {"cell": {"a": 7.716, "b": 8.613, "c": 13.239}, "sites": [["Na", "8f", 0.25, 0.25, 0.25], ["Na", "8h", 0, 0.2409, 0], ["P", "8i", 0, 0, 0.3362], ["P", "16n", 0.2423, 0, 0.4184]], "relaxed_in": "r²SCAN", "starting_structure": "a calculated one from the Open Quantum Materials Database"}, "ground_state": {"method": "r²SCAN", "program": "dft", "energy_above_hull_meV_per_atom": 30, "magnetic_order": "none"}, "notes_on_the_results": {"notes": ["Without the coupling, neither edge is a threefold level that lies clear of the other bands, so no split-off energy is given.", "The remaining notes are on the crystal's structure and ground state.", "In r²SCAN, a gap as narrow as this crystal's is often half the real one, or less."]}, "run_times": {"this_property": ["r²SCAN+SOC single point with band energies (10 atoms, 75 k-points, with a search for the band edges over many further k-points): 6 s on 16 vCPUs (AMD EPYC)."]}}